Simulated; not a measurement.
{"formula": "Tl2PdCr2S6", "space_group": "C2/m", "property": "magnetic ground state among collinear orders", "method": {"name": "r²SCAN", "program": "dft", "known_error": "On insulators without a U in our tests, it told rightly whether a magnet has a net moment or is an antiferromagnet in 124 of 135, missed measured ordered moments by 0.4 μB on average, and gave an order to 9 of 22 that really have none. Its competing phases and elements may have used any of our builds. Put on one zero, their energies agreed within 0.13 meV per atom in nine of ten, but about one magnetic run in fifty ended in another state."}, "notes": ["The moments are spins alone, and a site's is that within a sphere whose radius is about 0.4 of its atom's shortest bond.", "A label such as S2 counts that element's sites, in the structure's order.", "The values with spin–orbit coupling rest on a further run, with no atom moved and the spins started along c. All the others leave it out."], "caution": "Some of these results are doubtful; see the notes after them.", "values": {"magnetic_order": "antiferromagnetic", "kind_of_order_is_decided_in_this_method": true, "net_moment_μB_per_formula_unit": 0.0, "site_moments_μB": {"Cr": [2.72, -2.72], "S2": [0.08, -0.08]}, "with_spin_orbit": {"sizes_of_spin_moments_μB": {"Cr": 2.72}}, "without_it_on_the_same_k_points": {"sizes_of_spin_moments_μB": {"Cr": 2.72}}, "list_of_orders": [{"order": "the ground state's order (spins opposed in none of the Cr–Cr pairs at 3.53 Å, all at 3.58 Å and none at 7.66 Å)", "energy_meV_per_magnetic_atom": -10.3}, {"order": "spins opposed in half of the Cr–Cr pairs at 3.53 Å, none at 3.58 Å and half at 7.66 Å", "energy_meV_per_magnetic_atom": -9.1}, {"order": "spins opposed in none of the Cr–Cr pairs at 3.53 Å, all at 3.58 Å and all at 7.66 Å", "energy_meV_per_magnetic_atom": -7.7}, {"order": "parallel spins", "energy_meV_per_magnetic_atom": 0}, {"order": "spins opposed in all of the Cr–Cr pairs at 3.53 Å, all at 3.58 Å and all at 7.66 Å", "energy_meV_per_magnetic_atom": 3.3}]}, "structure": {"cell": {"a": 6.128, "b": 10.636, "c": 7.702, "beta": 105.94}, "sites": [["Tl", "4g", 0, 0.1704, 0], ["Pd", "2c", 0, 0, 0.5], ["Cr", "4h", 0, 0.3329, 0.5], ["S", "4i", 0.2713, 0, 0.3242], ["S", "8j", 0.2265, 0.1658, 0.6728]], "relaxed_in": "r²SCAN", "starting_structure": "a calculated one from the Alexandria database"}, "ground_state": {"method": "r²SCAN", "program": "dft", "energy_above_hull_meV_per_atom": 29}, "notes_on_the_results": {"notes": ["By their coarse meshes of k-points, the list's energies can be several meV off.", "Spins are parallel out to 3.53 Å, and opposed in all of the Cr–Cr pairs at 3.56 Å. The spins form (010) layers 1.8 to 3.6 Å apart, two up and two down.", "This is the lowest state found from 11 collinear starts. The list's distances and energies, per Cr, are from rougher runs with fewer k-points, on the structure relaxed from parallel spins. With the two compared states relaxed and with the full k-points, this state lies 11.5 meV per Cr below parallel spins. The list leaves out further states, from +1.1 up.", "Without a U, the gap in r²SCAN of a compound with moments on an open d shell can be several times too narrow."]}}